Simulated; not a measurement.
{"formula": "W", "space_group": "Im-3m", "property": "the elastic constants, and the bulk, shear and Young's moduli, in HSE06+D3", "method": {"name": "small strains in HSE06, starting from the crystal as relaxed in HSE06+D3", "program": "dft", "run_in": "HSE06+D3", "as_run": ["The DFT code strained the relaxed crystal in HSE06+D3. Its stresses are corrected for a coarse k-mesh by runs of r²SCAN+rVV10. r²SCAN has next to no gap there, so that correction is rough."], "in_general": "The crystal is relaxed in HSE06, with D3 dispersion if its ground state is in HSE06+D3 or has layers, chains or molecules, and strained slightly along each independent direction, in its magnetic order. Each cell's atoms are relaxed on a coarse k-mesh, and r²SCAN's change of stress on a fine one corrects for that, except in magnetic, correlated or nearly gapless insulators. The moduli are Hill's means at 0 K. The DFT code relaxes the crystal and each strained cell's atoms, and gives the stresses. Our own scripts combine them and fit the constants."}, "caution": "Some of these results are doubtful; see the notes after them.", "values": {"bulk_modulus_in_HSE06+D3_in_GPa": 357, "shear_modulus_in_HSE06+D3_in_GPa": 194, "Young's_modulus_in_HSE06+D3_in_GPa": 492}, "structure": {"cell": {"a": 3.13}, "sites": [["W", "2a", 0, 0, 0]], "relaxed_in": "HSE06+D3", "starting_structure": "a measured one from the Crystallography Open Database"}, "notes_on_the_results": {"notes": ["The DFT code strained the relaxed crystal in HSE06+D3. Its stresses are corrected for a coarse k-mesh by runs of r²SCAN+rVV10. r²SCAN has next to no gap there, so that correction is rough.", "Elastic constants in GPa (atoms relaxed under strains of about 2%): C₁₁ = 638, C₁₂ = 216, C₄₄ = 183.", "A polycrystal, by Hill's mean: bulk modulus 357 GPa, shear modulus 194 GPa, Young's modulus 492 GPa, Poisson's ratio 0.27.", "With 4,913 k-points on the coarse mesh in place of 3,375, the bulk and shear moduli are 358 and 192 GPa, and single strains' stiffnesses move by up to 2%.", "Held at the hybrid's lattice and not its own, and with its atoms relaxed, r²SCAN+rVV10 gives a bulk modulus of 370 GPa and a shear modulus of 181 GPa."], "on_the_method": {"caveats": ["With 4,913 k-points on the coarse mesh in place of 3,375, the bulk and shear moduli are 358 and 192 GPa, and single strains' stiffnesses move by up to 2%."]}}, "run_times": {"this_calculation": ["r²SCAN+rVV10 relaxation in a fixed cell for the elastic constants (1 atom, 30×30×30 k-mesh, 1 step): 9 s on 4 vCPUs (Intel Xeon).", "r²SCAN+rVV10 relaxation in a fixed cell for the elastic constants, 2 runs (1 atom, 30×30×30 k-mesh, 1 step): 5 to 6 s each on 16 vCPUs (AMD EPYC).", "HSE06+D3 relaxation in a fixed cell for the elastic constants, 2 runs (1 atom, 15×15×15 k-mesh, 1 step): 50 to 93 s each on 16 vCPUs (AMD EPYC).", "r²SCAN+rVV10 single point for the elastic constants, 6 runs (1 atom): from 2 s (15×15×15 k-mesh) to 10 s (30×30×30 k-mesh) on 4 vCPUs (AMD EPYC), summing to 34 s.", "HSE06+D3 single point for the elastic constants, 2 runs (1 atom, 17×17×17 k-mesh): 1.8 min each on 16 vCPUs (AMD EPYC).", "Together these used 1.7 vCPU-hours."]}}